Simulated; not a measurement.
{"formula": "CsHgAmSe3", "space_group": "Cmcm", "property": "band gap", "method": {"name": "HSE06, without phonons or spin–orbit coupling", "program": "our DFT code", "known_error": "We have no test on such magnets, and in our tests on four magnetic dioxides of actinides HSE06 missed the measured gap by 0.3 eV on average."}, "notes": ["The least direct gap is taken within one spin.", "With americium this gap may depend on the code: in our one test, of its diiodide, VASP's was 0.4 eV narrower than our DFT code's.", "HSE06's band edges were sought on its k-mesh, at points where the ground state's bands lie at or near their edges, and where its own levels pointed to a narrower gap. So a place that symmetry doesn't fix is usually taken from those bands, and is only rough.", "HSE06 with spin–orbit coupling isn't set up here for magnets.", "Spin–orbit coupling, which is left out, splits a partly filled f shell, and may change this gap markedly.", "Coordinates of k are in the reciprocal axes of the conventional cell.", "The remaining notes are on the crystal's structure and ground state.", "Nearly all the compounds of Am from which the hull is built are copies of like elements' compounds, so a missing competing phase is likelier than usual.", "A partly filled 5f shell has several states in r²SCAN, and a calculation can end in one that is up to 0.1 eV per atom above the lowest, with another gap and another ranking of the magnetic orders. In our tests against measurement, r²SCAN bound trivalent americium too weakly, by about 0.8 eV for each Am atom, and tetravalent by 0.4. So it can make americium divalent where it really isn't.", "The ground state's moments on americium are the spins alone, without the orbital moments that spin–orbit coupling brings. In trivalent americium, the usual kind, the orbital moment cancels the spin, so americium may really have no moment.", "r²SCAN puts the filled 5f levels of americium too high and the empty ones too low, which can close a gap, and then makes its magnetic order unreliable.", "r²SCAN+rVV10 can give a metal moments that are too large, or that the real one lacks, and can choose the wrong order."], "caution": "The crystal's structure or ground state is in some doubt; see the notes after the results.", "values": {"band_gap_eV": 1.02, "gap_type": "indirect", "valence_top_at": "Γ", "conduction_bottom_at": "near k = (0.47, 0, 0.38)", "least_direct_gap_eV": 1.43, "least_direct_gap_at": "near k = (0, 0.4, 0)", "band_gap_with_spin_orbit_eV": null}, "structure": {"cell": {"a": 4.325, "b": 15.72, "c": 11.174}, "sites": [["Cs", "4c", 0, 0.2564, 0.25], ["Hg", "4c", 0, 0.5461, 0.25], ["Am", "4a", 0, 0, 0], ["Se", "4c", 0, 0.938, 0.25], ["Se", "8f", 0, 0.3765, 0.5438]], "relaxed_in": "r²SCAN+rVV10", "starting_structure": "a guess, made by putting other elements into another crystal's structure, with its cell estimated from like compounds, by learned potentials and a fit to DFT's volumes"}, "ground_state": {"method": "r²SCAN+rVV10", "program": "our DFT code", "energy_above_hull_meV_per_atom": 0, "band_gap_eV": 0.0, "band_gap_with_spin_orbit_eV": 0.0, "magnetic_order": "ferromagnetic", "kind_of_order_is_decided_in_this_method": false}, "notes_on_the_results": {"notes": ["Both edges belong to the majority spin.", "The structure was relaxed as a metal's, since r²SCAN+rVV10 leaves it no gap.", "The remaining notes are on the crystal's structure and ground state.", "The magnetic order is undecided, since the lowest states are too close to rank with confidence."]}, "run_times": {"this_property": ["Our DFT code, HSE06 single point with band energies, 2 runs (12 atoms, 60 k-points, bands at 9 k-points, spin-polarised): 5.9 to 16 min each on 32 vCPUs.", "Our DFT code, PBEsol+U single point, 2 runs (12 atoms, 10 k-points, spin-polarised): 31 to 41 s each on 4 vCPUs (Intel Xeon).", "Our DFT code, PBEsol+U search for the lowest filling of the orbitals (12 atoms, 10 k-points, spin-polarised, light settings): 7.0 min on 4 vCPUs (Intel Xeon).", "Together these used 12 vCPU-hours."]}}